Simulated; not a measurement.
{"series": "Capture at the (+1/0) level of Mg on a group-IV site, in several hosts", "what_changes": "the host", "about": "These values are gathered from the members' own records, and the series may have further members that aren't given here. A pair of members is compared in the methods that have both. The methods disagree on it if two put it in opposite orders, each by more than any stated margin, and it's otherwise too close to tell if one is within that margin. Signs are counted likewise. A percentage is null where the mean size is within the margin. Agreement between methods doesn't show that they're right.", "quantities": [{"quantity": "the level above the valence band, in eV", "methods_and_checks": ["DFT, in supercells of 120 to 224 sites, with the screened hybrid HSE06, r²SCAN with 1/ε∞ of exact exchange (DD-r²SCAN), the middle-range hybrid HISS and plain r²SCAN. Each has its own band edges and its own curves, along the line between the two charges' minima. A small v is a vacancy. HSE06's levels passed their lab check, missing 55 measured ones, mostly in Si, Ge and GaN, by 0.13 eV on average (10% of the gap), while HISS's and r²SCAN's failed it. HSE06's differences within a host missed by 0.14 eV, nearly their own mean size, its only three in oxides were about 0.4 eV too shallow, and no gate oxide or silicon nitride was checked."], "members": [{"member": "Mg_Si in silicon", "note": "Its own record has further notes. It's outside the gap in r²SCAN.", "HSE06": 0.2, "DD-r²SCAN": 0.19, "HISS": 0.35, "r²SCAN": 0.0}, {"member": "Mg_Si in 3C-SiC", "HSE06": 0.47, "DD-r²SCAN": 0.6, "HISS": 0.68, "r²SCAN": 0.19}, {"member": "Mg_Si in 4H-SiC", "note": "It lies on the quasi-cubic site of Si.", "HSE06": 0.32, "DD-r²SCAN": 0.45, "HISS": 0.52, "r²SCAN": 0.03}, {"member": "Mg_C in diamond", "HSE06": 1.32, "DD-r²SCAN": 1.45, "HISS": 1.59, "r²SCAN": 0.88}], "agreement": {"margin": 0.03, "all methods": {"on_each_member's_sign": {"agree": 2, "disagree": 0, "too_close_to_tell": 2}, "on_each_pair's_order": {"agree": 5, "disagree": 0, "too_close_to_tell": 1}}, "DD-r²SCAN against HSE06": {"on_each_member's_sign": {"agree": 4, "disagree": 0}, "on_each_pair's_order": {"agree": 6, "disagree": 0}, "mean_difference": 0.095, "mean_absolute_difference_as_percent_of_the_mean_size": 17.3, "mean_absolute_difference_in_changes_between_members_as_percent_of_their_mean_size": 12.0}, "HISS against HSE06": {"on_each_member's_sign": {"agree": 4, "disagree": 0}, "on_each_pair's_order": {"agree": 6, "disagree": 0}, "mean_difference": 0.208, "mean_absolute_difference_as_percent_of_the_mean_size": 35.9, "mean_absolute_difference_in_changes_between_members_as_percent_of_their_mean_size": 10.5}, "r²SCAN against HSE06": {"on_each_member's_sign": {"agree": 2, "disagree": 0, "too_close_to_tell": 2}, "on_each_pair's_order": {"agree": 5, "disagree": 0, "too_close_to_tell": 1}, "mean_difference": -0.302, "mean_absolute_difference_as_percent_of_the_mean_size": 52.4, "mean_absolute_difference_in_changes_between_members_as_percent_of_their_mean_size": 20.8}}}, {"quantity": "the mean of the two charges' relaxation energies, in eV", "methods_and_checks": ["DFT, in supercells of 120 to 224 sites, with the screened hybrid HSE06, r²SCAN with 1/ε∞ of exact exchange (DD-r²SCAN), the middle-range hybrid HISS and plain r²SCAN. Each has its own band edges and its own curves, along the line between the two charges' minima. A small v is a vacancy. These missed their lab check: 20 in HSE06, mostly in GaN, were too large by 0.17 eV on average (53% of their mean), as an offset and not a factor, though changes within a host were good to 28%."], "members": [{"member": "Mg_Si in silicon", "note": "Its own record has further notes.", "HSE06": 0.14, "DD-r²SCAN": 0.13, "HISS": 0.18, "r²SCAN": 0.04}, {"member": "Mg_Si in 3C-SiC", "HSE06": 0.33, "DD-r²SCAN": 0.35, "HISS": 0.44, "r²SCAN": 0.21}, {"member": "Mg_Si in 4H-SiC", "note": "It lies on the quasi-cubic site of Si.", "HSE06": 0.31, "DD-r²SCAN": 0.34, "HISS": 0.43, "r²SCAN": 0.21}, {"member": "Mg_C in diamond", "HSE06": 0.15, "DD-r²SCAN": 0.17, "HISS": 0.2, "r²SCAN": 0.08}], "agreement": {"margin": 0.03, "all methods": {"on_each_member's_sign": {"agree": 4, "disagree": 0}, "on_each_pair's_order": {"agree": 4, "disagree": 0, "too_close_to_tell": 2}}, "DD-r²SCAN against HSE06": {"on_each_member's_sign": {"agree": 4, "disagree": 0}, "on_each_pair's_order": {"agree": 4, "disagree": 0, "too_close_to_tell": 2}, "mean_difference": 0.015, "mean_absolute_difference_as_percent_of_the_mean_size": 8.6, "mean_absolute_difference_in_changes_between_members_as_percent_of_their_mean_size": 16.4}, "HISS against HSE06": {"on_each_member's_sign": {"agree": 4, "disagree": 0}, "on_each_pair's_order": {"agree": 4, "disagree": 0, "too_close_to_tell": 2}, "mean_difference": 0.08, "mean_absolute_difference_as_percent_of_the_mean_size": 34.4, "mean_absolute_difference_in_changes_between_members_as_percent_of_their_mean_size": 41.1}, "r²SCAN against HSE06": {"on_each_member's_sign": {"agree": 4, "disagree": 0}, "on_each_pair's_order": {"agree": 4, "disagree": 0, "too_close_to_tell": 2}, "mean_difference": -0.0975, "mean_absolute_difference_as_percent_of_the_mean_size": 41.9, "mean_absolute_difference_in_changes_between_members_as_percent_of_their_mean_size": 20.5}}}, {"quantity": "the classical barrier to capturing an electron, in eV, where the level is in the gap and the curves give one under 2.5"}, {"quantity": "the classical barrier to capturing a hole, in eV, where the level is in the gap and the curves give one under 2.5", "methods_and_checks": ["DFT, in supercells of 120 to 224 sites, with the screened hybrid HSE06, r²SCAN with 1/ε∞ of exact exchange (DD-r²SCAN), the middle-range hybrid HISS and plain r²SCAN. Each has its own band edges and its own curves, along the line between the two charges' minima. A small v is a vacancy. These missed their lab check: half of 16 in HSE06 were 0.12 to 2.3 eV where the measured activation energy is under 0.09, so a high one doesn't show that the real capture is slow."], "members": [{"member": "Mg_Si in silicon", "note": "Its own record has further notes. HSE06's and DD-r²SCAN's rest on an extended curve.", "HSE06": 0.01, "DD-r²SCAN": 0.01, "HISS": 0.05}, {"member": "Mg_Si in 3C-SiC", "note": "HSE06's and DD-r²SCAN's rest on an extended curve.", "HSE06": 0.02, "DD-r²SCAN": 0.07, "HISS": 0.06, "r²SCAN": 0.0}, {"member": "Mg_Si in 4H-SiC", "note": "It lies on the quasi-cubic site of Si. DD-r²SCAN's rests on an extended curve.", "HSE06": 0.0, "DD-r²SCAN": 0.02, "HISS": 0.01, "r²SCAN": 0.04}, {"member": "Mg_C in diamond", "note": "HSE06's is over 2.5."}]}]}